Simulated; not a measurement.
{"formula": "Ni(H3PO4)2(H2PO4)2", "space_group": "P-1", "property": "band gap", "method": {"name": "HSE06, without phonons or spin–orbit coupling", "program": "dft", "known_error": "In our tests on 44 magnetic insulators of 3d metals, HSE06 missed the measured gap, mostly an edge of absorption, by 0.7 eV on average, and was usually too wide."}, "notes": ["The least direct gap is taken within one spin.", "Excitations within a partly filled d shell can absorb light far below this gap.", "Coordinates of k are in the reciprocal axes of the conventional cell.", "The remaining notes are on the crystal's structure and ground state.", "r²SCAN+U+rVV10 can choose the wrong magnetic order, or give one to a crystal that really has none."], "caution": "The crystal's structure or ground state is in some doubt; see the notes after the results.", "values": {"band_gap_eV": 6.1, "gap_type": "indirect", "valence_top_at": "zone-boundary point k = (0.5, 0.5, −0.5)", "conduction_bottom_at": "zone-boundary point k = (0, 0.5, −0.5)", "least_direct_gap_eV": 6.16, "least_direct_gap_at": "zone-boundary point k = (0.5, 0, −0.5)", "sizes_of_the_largest_moments_within_atomic_spheres_μB": {"Ni": 1.76}}, "structure": {"cell": {"a": 5.201, "b": 7.097, "c": 7.968, "alpha": 100.37, "beta": 97.33, "gamma": 92.69}, "sites": [["Ni", "1a", 0, 0, 0], ["H", "2i", 0.011, 0.6338, 0.7633], ["H", "2i", 0.2265, 0.1325, 0.5741], ["H", "2i", 0.3505, 0.3187, 0.9621], ["H", "2i", 0.3645, 0.9107, 0.2643], ["H", "2i", 0.4023, 0.423, 0.3568], ["P", "2i", 0.0498, 0.3241, 0.752], ["P", "2i", 0.4316, 0.8281, 0.7712], ["O", "2i", 0.0991, 0.4971, 0.2718], ["O", "2i", 0.1034, 0.2326, 0.5667], ["O", "2i", 0.1056, 0.8158, 0.1715], ["O", "2i", 0.1579, 0.8191, 0.8177], ["O", "2i", 0.3116, 0.3952, 0.8681], ["O", "2i", 0.3499, 0.1636, 0.0818], ["O", "2i", 0.442, 0.6483, 0.6263], ["O", "2i", 0.4662, 0.0096, 0.6862]], "relaxed_in": "r²SCAN+U+rVV10 (U = 2.4 eV on Ni)", "starting_structure": "a guess, made by putting other elements into another crystal's structure, and relaxing or resizing it with learned potentials"}, "ground_state": {"method": "r²SCAN+U+rVV10", "program": "dft", "energy_above_hull_meV_per_atom": 0, "band_gap_eV": 4.9, "magnetic_order": "ferromagnetic", "kind_of_order_is_decided_in_this_method": false}, "notes_on_the_results": {"notes": ["Both edges belong to the minority spin.", "The remaining notes are on the crystal's structure and ground state.", "The magnetic order is undecided, since the lowest states are too close to rank with confidence."]}, "run_times": {"this_property": ["HSE06 single point with band energies (31 atoms, 24 k-points, bands at 6 k-points, spin-polarised): 65 s on 16 vCPUs (Intel Xeon)."]}}